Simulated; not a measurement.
{"material": "amorphous Nb₀.₇Si₀.₃O₁.₇₁N₀.₄₃ on GaN", "family": "amorphous insulators on GaN and silicon carbide", "design": {"channel": "GaN", "host": "Nb", "guest": "Si", "share": 0.3, "nitrogen": 0.2}, "what": "one cell of amorphous Nb₀.₇Si₀.₃O₁.₇₁N₀.₄₃", "formula": "Nb24N14O59Si10", "method": "Quenched from the melt with the learned potential PET-MAD, which also gave the vibrations, and relaxed with its cell in r²SCAN (our DFT code). The gap with vibrations is from one snapshot, so its difference from the gap at rest is noisy. A gap is at Γ. It passes over one filled level for every 20 anions, and up to as many empty ones that are spread over fewer than ten atoms. The optical permittivity is from r²SCAN in VASP.", "check_against_measurements": {"summary": "Barriers for holes were compared with 18 photoemission values from three groups, mostly of simple oxides on GaN. A change of insulator within one group's values was 0.63 eV off, against 1.03 eV for predicting no change, but among the metal oxides alone it was hardly better than predicting no change. Barriers for electrons failed the same check (1.6 eV off, no better than no change), and oxynitrides, the interface's own dipole and the other properties are unchecked.", "properties": {"barrier for holes": {"bar": "missed, with an error in a change of 0.63 eV, where 0.5 was allowed and predicting no change gives 1.03", "least_change_taken_as_resolved": "0.65 eV"}}, "failed": {"barrier for electrons": "an error in a change of 1.63 eV, against a bar of 0.50 and 1.60 for predicting no change"}}, "known_limit": "Against 12 measured cases on GaN and SiC, ten of this method's conduction edges were within about 0.8 eV, as often high as low. MgO's was about 3 eV too low, and that of an oxide of Al and Ti 1.5 eV too high. So a change in the barrier for electrons between insulators was no better than predicting none.", "caveats": ["By our own rule, a cell is partly crystallised if its cations' strongest Bragg peak is over half a perfect crystal's. Glassy ones have 0.15 to 0.4 of it, and some lie between.", "The hybrid's gaps of these glasses can miss those of real films by about 2 eV either way. Silica's is 9.9 eV against a measured 8.9 (Afanas'ev and Stesmans, 2000), and MgO's barriers on GaN are 2.3 eV for holes and 0.1 for electrons, against a measured 1.2 and 2.8 (Supardan and colleagues, 2019)."], "quench_ps": 14.1, "partly_crystallised": false, "gap_ev": {"r2scan": 2.907, "hse06": 3.771, "dielectric_dependent_pbe0": 4.583, "dielectric_dependent_pbe0_with_vibrations": 4.424}, "cations": {"Nb": {"anions_around": 5.167, "median_bond_angstrom": 1.956}, "Si": {"anions_around": 4.0, "median_bond_angstrom": 1.633}}, "largest_force_left_ev_angstrom": 0.043, "structure_from_learned_potential": {"lattice_angstrom": [[12.019, 0.0, 0.0], [0.0, 12.019, 0.0], [0.0, 0.0, 12.019]], "sites_fractional": [["O", 0.773, 0.0905, 0.06], ["O", 0.3088, 0.2214, 0.6375], ["O", 0.7455, 0.0581, 0.5297], ["O", 0.0891, 0.9794, 0.8658], ["N", 0.9564, 0.0705, 0.7062], ["O", 0.281, 0.7786, 0.8178], ["O", 0.4615, 0.8916, 0.8693], ["O", 0.7329, 0.5226, 0.661], ["Nb", 0.5881, 0.9245, 0.2417], ["O", 0.9476, 0.6584, 0.2999], ["Nb", 0.4828, 0.4105, 0.0459], ["O", 0.6052, 0.7905, 0.33], ["N", 0.9819, 0.887, 0.27], ["Si", 0.8209, 0.3356, 0.9635], ["Si", 0.0736, 0.9904, 0.7321], ["O", 0.3526, 0.0323, 0.0269], ["Nb", 0.2428, 0.0987, 0.1275], ["O", 0.2059, 0.238, 0.0745], ["O", 0.0931, 0.4484, 0.018], ["O", 0.9279, 0.2791, 0.8955], ["Nb", 0.7119, 0.3495, 0.6457], ["Nb", 0.3448, 0.556, 0.5731], ["Nb", 0.1563, 0.808, 0.5432], ["O", 0.55, 0.5536, 0.7929], ["N", 0.6641, 0.7191, 0.5406], ["N", 0.933, 0.9148, 0.0224], ["Nb", 0.1378, 0.919, 0.2606], ["O", 0.0817, 0.2691, 0.6777], ["O", 0.8148, 0.8042, 0.397], ["N", 0.8544, 0.3312, 0.0983], ["Nb", 0.9033, 0.2708, 0.2234], ["O", 0.7737, 0.1926, 0.3009], ["O", 0.1954, 0.5186, 0.2239], ["O", 0.1708, 0.4067, 0.8204], ["Si", 0.3535, 0.7712, 0.1604], ["N", 0.1429, 0.9748, 0.0927], ["Nb", 0.8367, 0.5573, 0.2615], ["N", 0.7962, 0.4699, 0.9104], ["O", 0.5935, 0.0221, 0.3559], ["Nb", 0.679, 0.166, 0.4174], ["N", 0.7819, 0.2014, 0.7107], ["O", 0.3474, 0.5289, 0.4149], ["O", 0.7041, 0.2745, 0.9462], ["Si", 0.4915, 0.4338, 0.7726], ["Nb", 0.3944, 0.8278, 0.7249], ["Nb", 0.7992, 0.0534, 0.6764], ["Nb", 0.7143, 0.6076, 0.9897], ["O", 0.8671, 0.4152, 0.3096], ["O", 0.5324, 0.2305, 0.3729], ["O", 0.2072, 0.6011, 0.9135], ["Si", 0.6986, 0.7355, 0.4081], ["O", 0.2063, 0.448, 0.5655], ["Nb", 0.6852, 0.8074, 0.8365], ["Si", 0.2986, 0.1091, 0.7098], ["O", 0.5721, 0.0393, 0.1229], ["O", 0.2344, 0.8001, 0.2184], ["O", 0.509, 0.5358, 0.5482], ["O", 0.3361, 0.4453, 0.0787], ["N", 0.7789, 0.6793, 0.8274], ["O", 0.3282, 0.7503, 0.0286], ["O", 0.3028, 0.3402, 0.2648], ["O", 0.3944, 0.6525, 0.211], ["Nb", 0.3511, 0.5117, 0.2636], ["Nb", 0.8528, 0.5371, 0.7831], ["O", 0.5641, 0.1056, 0.8986], ["O", 0.0063, 0.5504, 0.83], ["O", 0.8858, 0.3901, 0.7009], ["O", 0.7397, 0.9125, 0.1915], ["O", 0.9503, 0.1207, 0.1883], ["O", 0.1806, 0.0546, 0.6819], ["Nb", 0.5944, 0.6286, 0.6388], ["Si", 0.0686, 0.9157, 0.9852], ["O", 0.2219, 0.6671, 0.5579], ["O", 0.1856, 0.8937, 0.4186], ["O", 0.7446, 0.9454, 0.7855], ["O", 0.7231, 0.6106, 0.3501], ["N", 0.5297, 0.2673, 0.1057], ["O", 0.1869, 0.0678, 0.2757], ["O", 0.313, 0.1464, 0.8399], ["Si", 0.2332, 0.7301, 0.9364], ["O", 0.058, 0.3271, 0.2271], ["N", 0.805, 0.5996, 0.1088], ["Nb", 0.4461, 0.2638, 0.2518], ["O", 0.3777, 0.1315, 0.2168], ["Si", 0.9418, 0.7836, 0.3595], ["O", 0.6531, 0.765, 0.9822], ["O", 0.5863, 0.5305, 0.0378], ["O", 0.1172, 0.7901, 0.9658], ["O", 0.4615, 0.3802, 0.8951], ["O", 0.0192, 0.7673, 0.469], ["Nb", 0.6344, 0.1508, 0.0334], ["Nb", 0.8748, 0.9841, 0.1432], ["Si", 0.1172, 0.5034, 0.8956], ["Nb", 0.2318, 0.3571, 0.6814], ["O", 0.5706, 0.7792, 0.7351], ["Nb", 0.4241, 0.0396, 0.8923], ["N", 0.705, 0.2922, 0.501], ["O", 0.3977, 0.0124, 0.7172], ["O", 0.446, 0.8641, 0.186], ["O", 0.3011, 0.8637, 0.6093], ["O", 0.418, 0.6854, 0.6501], ["O", 0.4878, 0.4344, 0.2306], ["Nb", 0.9469, 0.2442, 0.7441], ["O", 0.0735, 0.8717, 0.6671], ["Nb", 0.1697, 0.386, 0.1425], ["N", 0.5746, 0.3433, 0.7046], ["N", 0.3661, 0.4513, 0.7007]]}, "structure_after_r2scan": {"lattice_angstrom": [[11.922, 0.299, -0.257], [0.299, 11.922, 0.208], [-0.257, 0.208, 12.2]], "sites_fractional": [["O", 0.7571, 0.0961, 0.0862], ["O", 0.3141, 0.2205, 0.6604], ["O", 0.7388, 0.0598, 0.5288], ["O", 0.0806, 0.9858, 0.8705], ["N", 0.9575, 0.0744, 0.7008], ["O", 0.292, 0.7926, 0.8346], ["O", 0.503, 0.8767, 0.874], ["O", 0.7287, 0.5239, 0.6567], ["Nb", 0.5897, 0.9308, 0.2101], ["O", 0.946, 0.6604, 0.3048], ["Nb", 0.482, 0.4138, 0.0536], ["O", 0.6012, 0.8223, 0.3306], ["N", 0.9801, 0.8852, 0.2724], ["Si", 0.8241, 0.3318, 0.9604], ["Si", 0.0774, 0.9927, 0.7376], ["O", 0.3356, 0.9992, 0.0225], ["Nb", 0.2469, 0.0877, 0.1158], ["O", 0.2098, 0.2357, 0.0686], ["O", 0.0942, 0.4563, 0.015], ["O", 0.9324, 0.2706, 0.8999], ["Nb", 0.7095, 0.3529, 0.644], ["Nb", 0.3451, 0.5544, 0.5756], ["Nb", 0.1527, 0.8162, 0.5458], ["O", 0.5581, 0.5583, 0.7992], ["N", 0.6532, 0.7118, 0.526], ["N", 0.9244, 0.9238, 0.0207], ["Nb", 0.139, 0.9207, 0.2589], ["O", 0.0854, 0.2733, 0.6978], ["O", 0.8119, 0.8071, 0.3996], ["N", 0.8465, 0.3266, 0.0961], ["Nb", 0.9022, 0.2684, 0.2235], ["O", 0.7781, 0.2096, 0.3112], ["O", 0.1951, 0.5112, 0.2233], ["O", 0.1806, 0.4099, 0.8289], ["Si", 0.3564, 0.762, 0.1673], ["N", 0.129, 0.9752, 0.0979], ["Nb", 0.8363, 0.5641, 0.2579], ["N", 0.7968, 0.4678, 0.9057], ["O", 0.606, 0.0544, 0.2881], ["Nb", 0.6804, 0.1776, 0.4196], ["N", 0.7773, 0.2027, 0.715], ["O", 0.3413, 0.5084, 0.4199], ["O", 0.7099, 0.2696, 0.9317], ["Si", 0.4984, 0.4407, 0.7825], ["Nb", 0.3973, 0.8266, 0.7291], ["Nb", 0.7984, 0.0576, 0.6765], ["Nb", 0.7094, 0.6006, 0.9847], ["O", 0.872, 0.4193, 0.3035], ["O", 0.5191, 0.2223, 0.3851], ["O", 0.2045, 0.6088, 0.9028], ["Si", 0.694, 0.744, 0.3998], ["O", 0.2039, 0.4503, 0.5734], ["Nb", 0.6707, 0.8186, 0.835], ["Si", 0.3059, 0.1062, 0.7343], ["O", 0.5525, 0.0172, 0.0561], ["O", 0.2428, 0.8009, 0.2308], ["O", 0.5043, 0.5402, 0.5523], ["O", 0.3334, 0.4466, 0.0767], ["N", 0.7646, 0.6827, 0.8129], ["O", 0.3215, 0.733, 0.0417], ["O", 0.3052, 0.3246, 0.2578], ["O", 0.3975, 0.6413, 0.227], ["Nb", 0.3489, 0.4996, 0.272], ["Nb", 0.8461, 0.542, 0.781], ["O", 0.5568, 0.1241, 0.8809], ["O", 0.0028, 0.5525, 0.824], ["O", 0.8794, 0.3873, 0.7021], ["O", 0.7397, 0.8957, 0.1738], ["O", 0.9469, 0.1151, 0.1963], ["O", 0.1867, 0.0565, 0.7024], ["Nb", 0.5931, 0.6373, 0.6372], ["Si", 0.0606, 0.9196, 0.9872], ["O", 0.2252, 0.6734, 0.5522], ["O", 0.174, 0.9037, 0.4237], ["O", 0.7431, 0.9476, 0.7832], ["O", 0.7165, 0.6257, 0.3334], ["N", 0.5355, 0.2595, 0.1053], ["O", 0.2036, 0.0609, 0.2669], ["O", 0.3262, 0.1357, 0.8618], ["Si", 0.2325, 0.7327, 0.9395], ["O", 0.059, 0.3223, 0.2169], ["N", 0.8061, 0.594, 0.1032], ["Nb", 0.4502, 0.2453, 0.2487], ["O", 0.3875, 0.116, 0.2006], ["Si", 0.9393, 0.784, 0.3629], ["O", 0.6624, 0.7606, 0.9801], ["O", 0.5854, 0.5297, 0.0447], ["O", 0.1144, 0.7938, 0.9677], ["O", 0.4722, 0.3859, 0.9036], ["O", 0.0159, 0.77, 0.4762], ["Nb", 0.6321, 0.1618, 0.0177], ["Nb", 0.8754, 0.9774, 0.148], ["Si", 0.1189, 0.5088, 0.8932], ["Nb", 0.2363, 0.3609, 0.6927], ["O", 0.5701, 0.7927, 0.7119], ["Nb", 0.4468, 0.022, 0.9158], ["N", 0.6945, 0.3039, 0.497], ["O", 0.4047, 0.0037, 0.7373], ["O", 0.449, 0.8539, 0.1734], ["O", 0.3, 0.8691, 0.6157], ["O", 0.4133, 0.6823, 0.6607], ["O", 0.487, 0.4171, 0.2333], ["Nb", 0.9496, 0.2426, 0.7501], ["O", 0.0784, 0.8759, 0.6729], ["Nb", 0.1704, 0.3798, 0.1387], ["N", 0.5781, 0.3526, 0.7085], ["N", 0.369, 0.4558, 0.7091]]}, "run_times": ["r²SCAN and HSE06 on the channel's crystal in our DFT code (4 atoms): 11 s on 16 vCPUs (Intel Xeon).", "melt, quench and vibrations of the glass with PET-MAD, 6 runs (107 atoms): 812 to 2,310 s each on 4 vCPUs (AMD EPYC, Intel Xeon).", "r²SCAN relaxation of the glass in our DFT code, 6 runs (107 atoms): 231 to 570 s each on 16 vCPUs (AMD EPYC, Intel Xeon).", "levels of the glass in our DFT code, once with HSE06 and twice with dielectric-dependent PBE0, 6 runs (107 atoms): 359 to 944 s each on 16 vCPUs (AMD EPYC, Intel Xeon).", "melt and quench of the insulator on the channel with PET-MAD, 10 runs (289 atoms): 555 to 2,943 s each on 16 vCPUs (AMD EPYC, Intel Xeon).", "r²SCAN relaxation of the stack in our DFT code, 10 runs (379 atoms): 423 to 1,309 s each on 16 vCPUs (AMD EPYC, Intel Xeon)."]}